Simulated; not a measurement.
{"property": "adsorption energy", "adsorbate": "aniline", "adsorbate_name": "aniline", "adsorbate_formula": "C6H7N", "surface": "TiN(111), with a full layer of NH in the places of the next N", "series": ["Adsorption of ammonia and the primary amines, RNH2, on TiN(111), with a full layer of NH in the places of the next N, changing the group R", "Adsorption of substituted benzenes on TiN(111), with a full layer of NH in the places of the next N, changing the substituent", "Adsorption of aniline on NHx-ended nitrides, changing the nitride", "Adsorption of aniline on TiN(111), changing how the surface is ended"], "definition": "The energy of the slab with one adsorbate, less those of the relaxed clean slab and the free adsorbate, so that a negative one means binding. It has no zero-point, thermal or spin–orbit term.", "method": "Plane-wave PAW DFT, with a dipole correction and Gaussian smearing of 0.2 eV, extrapolated to none. r²SCAN+rVV10 relaxed the slabs at a cutoff of 570 eV with a shifted 2×2 mesh, and their energies are single points with a shifted 3×3 mesh. rev-vdW-DF2 and vdW-DF2 each relaxed the lowest structure and its references again, with no search of its own (so a looser form may be lower in it) and with the slab scaled to its own lattice, at 510 eV (570 for vdW-DF2). The free adsorbate is in a box, at Γ with 0.01 eV of smearing, relaxed from a conformer that the learned potential OrbMol chose. The DFT code's cutoffs are the middle of a smooth edge, and its single points have its search for lower electronic states. The slab's runs have no spin.", "slab": "The slab was cut from the bulk crystal, with 7 atomic layers, of which 4 are Ti. The lowest 3 are held at the bulk's places. A held layer of O covers its back. Its cell has 48 Ti, 48 N, 12 H and 12 O, and one adsorbate on one side, which is 1.08 per nm².", "search": "The learned potential PET-MAD with D3 and another learned potential proposed poses from 240 starts and 64 further moves. DFT took a few steps in 10 trials, and went on to relax 4. The search was for the whole molecule, and didn't look for its reactions, whose products may lie much lower. Starts were put in contact, so a barrier may lie between the gas and a structure here.", "known_errors": "This sort of face wasn't checked against measurements. On others r²SCAN+rVV10 mostly bound small adsorbates too strongly, with mean errors of 23% for atoms, radicals and CO on bare metals, 31% for other molecules there and 41% on bare conducting compounds. Against the RPA on its own structures, on Cu, Ru, Mo and TiN, r²SCAN+rVV10 bound molecules more strongly by 0.42 eV on average (44%, in 38 cases), and atoms and radicals by 0.45 eV (12%, in 17). rev-vdW-DF2 did so by 21% and 13%. In 70 random cases, two searches that were at least as thorough as this one differed by over 0.05 eV in five (by up to 1.2 eV, or about 50%), and in a sixth only one of them found a minimum with the molecule whole. So a lower structure is missed in a few per cent or more. In 25 cases, 1.3 to 2 times the area moved the energy by 0.02 eV on average (1%), and 0.19 at most. On ten metallic faces two more held layers moved CO's and O's energies by 0.06 eV on average (2%), and by 0.13 at most.", "notes": ["The full, ordered layer is an idealised ending."], "adsorption_energy_eV": {"r²SCAN+rVV10": -0.6, "rev-vdW-DF2": -0.5, "vdW-DF2": -0.51}, "agreement": "The 3 functionals agree on the sign. They span 0.10 eV, or 17% of r²SCAN+rVV10's value.", "log10_of_the_desorption_rate_per_s": {"about": "Only an estimate, which takes the binding energy for the barrier. Its prefactor of 1e16 per second is assumed, and could be off by two or three powers of ten. Each 0.1 eV of error in the energy is about another, and r²SCAN+rVV10 mostly binds too strongly, so the true rate is probably higher, and may lie outside the range. A reaction may come first.", "150 °C": {"r²SCAN+rVV10": 9, "range_over_the_functionals": [9, 10]}, "300 °C": {"r²SCAN+rVV10": 11, "range_over_the_functionals": [11, 12]}}, "in_r²SCAN+rVV10": {"geometry": {"about": "A bond here is a distance within 0.4 Å of the sum of two covalent radii, or 0.3 Å with H.", "binding": "No atom of it is within bonding distance of the surface, and it has no ordinary hydrogen bond.", "pair_that_comes_nearest_to_a_bond_ang": {"adsorbate C to surface H": 2.57}, "height_of_its_lowest_N_over_the_outermost_N_ang": 3.07, "largest_move_in_the_slab_but_for_H_ang": {"Ti": 0.02}, "shortest_distance_to_its_periodic_images_ang": 4.88}, "parts_of_the_energy_eV": {"straining_the_slab": 0.04, "straining_the_adsorbate": 0.0, "between_its_periodic_images_without_the_slab": 0.0, "joining_the_two_in_those_shapes": -0.64}, "rVV10's_term_within_the_whole_eV": -0.41, "bader_charges_e": {"net_on_the_adsorbate's_atoms": 0.01}, "dipole_of_the_free_adsorbate_debye": 1.7, "work_function_clean_and_covered_eV": [2.49, 2.89], "other_relaxed_structures": [{"binding": "No atom of it is within bonding distance of the surface. It accepts 1 hydrogen bond.", "energy_from_the_same_zero_eV": -0.55}], "structure": {"about": "In Å, from the slab's nearest atom, with z along the outward normal.", "cell_ang": [[10.347, 0.0, 0.0], [-5.174, 8.961, 0.0], [0.0, 0.0, 31.0]], "adsorbate": ["N -0.94 1.48 2.08", "C 0.45 1.48 2.20", "C 1.16 0.27 2.28", "C 2.54 0.28 2.43", "C 3.24 1.48 2.50", "C 2.54 2.68 2.43", "C 1.16 2.68 2.28", "H -1.32 2.31 1.65", "H -1.32 0.65 1.64", "H 0.62 -0.67 2.22", "H 3.07 -0.66 2.49", "H 4.32 1.48 2.62", "H 3.07 3.62 2.49", "H 0.62 3.62 2.23"], "nearest_atoms_of_the_slab": ["H 0.00 0.00 0.00", "H 0.00 2.97 0.00", "H -2.85 1.49 0.02", "H 2.44 1.49 0.01", "H 2.43 -1.45 0.02", "H 2.43 4.43 0.02", "N -0.14 0.00 -1.00", "N -0.14 2.99 -1.00", "H 4.97 0.01 0.02", "H 4.97 2.96 0.02", "H -2.76 -1.53 0.03", "H -2.77 4.51 0.03", "N -2.74 1.50 -0.99", "H -0.15 -3.00 0.02", "H -0.15 5.97 0.02", "N 2.43 1.50 -1.00", "N 2.43 -1.49 -0.99", "N 2.43 4.48 -0.99", "N -2.74 -1.49 -0.99", "N -2.74 4.48 -0.99", "Ti -1.87 0.01 -2.05", "Ti -1.87 3.00 -2.05"]}}, "as_the_other_functionals_relaxed_it": {"rev-vdW-DF2": {"lattice_longer_by_percent": 0.1, "distance_from_its_C_to_H_ang": 2.55}, "vdW-DF2": {"lattice_longer_by_percent": 2.5, "distance_from_its_C_to_H_ang": 2.5}}, "orbital_levels_from_the_vacuum_eV": {"about": "An empty level within 1.2 eV of the vacuum is left out.", "r²SCAN+rVV10": {"free_adsorbate": {"highest_filled": -5.13}}}, "runs_below": "They are those on the slab with its adsorbate, and any that ran out of memory. The references' had like inputs, and are left out with their warnings. The first steps were stopped after six on purpose, which the DFT code can call a failure.", "run_times": ["relaxations with a learned potential, and not DFT (134 atoms): 38 s on one shared H100.", "search for poses with the learned potential PET-MAD-S 1.6.0 and D3 (134 atoms): 2,121 s on 16 vCPUs (AMD EPYC).", "r²SCAN+rVV10 first steps from several poses in the DFT code, 3 runs (134 atoms): 607 to 1,381 s each on 8 vCPUs (AMD EPYC).", "r²SCAN+rVV10 relaxation, 4 runs (134 atoms): 99 to 1,198 s each on 8 vCPUs (AMD EPYC).", "run in the DFT code that needed more memory, 2 runs: 398 to 756 s each on 8 vCPUs (AMD EPYC).", "r²SCAN+rVV10 single point (134 atoms): 400 s on 16 vCPUs (AMD EPYC).", "r²SCAN+rVV10 single point, 3 runs (134 atoms): 533 to 705 s each on 8 vCPUs (AMD EPYC).", "rev-vdW-DF2 relaxation (134 atoms): 342 s on 8 vCPUs (AMD EPYC).", "rev-vdW-DF2 single point (134 atoms): 178 s on 8 vCPUs (AMD EPYC).", "vdW-DF2 relaxation (134 atoms): 1,012 s on 8 vCPUs (AMD EPYC).", "vdW-DF2 single point (134 atoms): 121 s on 16 vCPUs (AMD EPYC)."]}